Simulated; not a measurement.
{"formula": "Ag3PuCl8", "space_group": "C2/m", "property": "relaxed structure and formation energy", "method": {"name": "r²SCAN+rVV10", "program": "dft", "known_error": "On compounds of Pa to Cm in our tests, with or without rVV10, it missed over 50 measured formation enthalpies by 0.07 to 0.08 eV per atom and 147 volumes by 2.2% on average."}, "notes": ["A learned potential took the relaxation's first steps, and DFT finished it. No distortion of lower symmetry was looked for, except any that an order of spins or orbitals brings, so the crystal may be unstable against one.", "The values with spin–orbit coupling rest on a further run, with no atom moved and the spins started along c. All the others leave it out. With Pa to Cm we haven't tested the coupling's effect on the formation energy against measurement, and it can differ much between functionals and between programs.", "The hull is built from a list of measured and predicted phases of these elements, in the same method. Most of those were relaxed by a learned potential and then loosely by DFT, which in a few left the potential's cell as it was.", "In our tests the cohesive energies of 22 transition metals missed by 0.4 eV per atom on average, and a compound carries its elements' errors in proportion.", "In our tests the cohesive energies of Th to Cm missed by up to 1 eV per atom.", "The density takes Pu's mass number as 244.", "The states at the Fermi level are averaged over about 0.1 eV.", "A label such as Ag1 counts that element's sites, in the structure's order.", "The formation energy is relative to fcc Ag, distorted δ-Pu (not its usual form, antiferromagnetic in r²SCAN+rVV10, unlike the real metal) and Cl₂ molecules.", "A partly filled 5f shell has several states in r²SCAN, and a calculation can end in one that is up to 0.1 eV per atom above the lowest, with another gap and another ranking of the magnetic orders.", "The moments on plutonium are the spins alone, without the orbital moment, which opposes the spin and is usually as large or larger. The real moments on plutonium, and their order, may be quite different, or they may vanish.", "Plutonium has no stable isotope, so this crystal is radioactive.", "r²SCAN puts the filled 5f levels of plutonium too high and the empty ones too low, which can close a gap, and then makes its magnetic order unreliable.", "Without a U, r²SCAN+rVV10 can turn an insulating oxide or halide with moments into a metal.", "r²SCAN+rVV10 can give a metal moments that are too large, or that the real one lacks, and can choose the wrong order."], "structure": {"cell": {"a": 12.273, "b": 7.733, "c": 7.333, "beta": 119.76}, "sites": [["Ag", "2a", 0, 0, 0], ["Ag", "4f", 0.25, 0.25, 0.5], ["Pu", "2b", 0, 0.5, 0], ["Cl", "4i", 0.2358, 0, 0.268], ["Cl", "4i", 0.2549, 0, 0.7766], ["Cl", "8j", 0.008, 0.2667, 0.7491]], "relaxed_in": "r²SCAN+rVV10", "before_relaxation": {"source": "a calculated one from the Alexandria database", "space_group": "C2/m", "cell": {"a": 13.359, "b": 8.037, "c": 7.698, "beta": 122.07}, "sites": [["Ag", "2a", 0, 0, 0], ["Ag", "4f", 0.25, 0.25, 0.5], ["Pu", "2b", 0, 0.5, 0], ["Cl", "4i", 0.2217, 0, 0.2737], ["Cl", "4i", 0.2716, 0, 0.7857], ["Cl", "8j", 0.0059, 0.2748, 0.7659]]}}, "values": {"formation_energy_eV_per_atom": -1.239, "energy_above_hull_meV_per_atom": 42, "cohesive_energy_eV_per_atom": 3.21, "band_gap_eV": 0.0, "states_at_fermi_level_per_eV_per_atom": 0.56, "unenhanced_sommerfeld_coefficient_mJ_per_K2_per_mol_of_atoms": 1.31, "density_g_per_cm3": 4.68, "volume_Å3_per_atom": 25.18, "magnetic_order": "ferromagnetic", "kind_of_order_is_decided_in_this_method": true, "net_moment_μB_per_formula_unit": 3.0, "formation_energy_with_spin_orbit_eV_per_atom": -1.249, "band_gap_with_spin_orbit_eV": 0.0, "states_at_fermi_level_with_spin_orbit_per_eV_per_atom": 0.55, "dimensions_of_bonding": 2, "is_polar": false, "nearest_neighbours_Å": {"Ag–Cl": 2.52, "Pu–Cl": 2.61}, "neighbours": {"Ag1": "6 Cl (2 at 2.57 and 4 at 2.80 Å) [AgCl₆ octahedron, angles 84 to 96°]", "Ag2": "6 Cl (2 at 2.52, 2 at 2.76 and 2 at 2.78 Å) [AgCl₆ octahedron, uneven bonds, angles 83 to 97°]", "Pu": "6 Cl (4 at 2.61 and 2 at 2.62 Å) [PuCl₆ octahedron]", "Cl1": "3 Ag (2 at 2.52 and 1 at 2.57 Å)", "Cl2": "1 Pu at 2.62 Å and 2 Ag at 2.78 Å", "Cl3": "1 Pu at 2.61 Å and 2 Ag at 2.76 and 2.80 Å"}, "shortest_distances_of_other_pairs_Å": {"Ag–Ag": 3.87, "Ag–Pu": 3.87}, "lowest_mixture_of_other_formulas": [{"formula": "Ag3Cl4", "space_group": "P-1", "share_of_atoms": 0.583, "formation_energy_eV_per_atom": -0.66, "structure_is_by_analogy": true}, {"formula": "PuCl4", "space_group": "C2/c", "share_of_atoms": 0.417, "formation_energy_eV_per_atom": -2.151, "structure_is_by_analogy": true}], "energy_above_that_mixture_meV_per_atom": 42}, "notes_on_the_results": {"notes": ["The crystal's structure is within 0.1 Å of space group R-3m.", "Through its 6 Cl, each Ag shares edges with 4 Ag and 2 Pu. Through its 6 Cl, Pu shares edges with 6 Ag.", "The strongest bonds, judged by their lengths, form layers, and the shortest contact between those is Cl–Cl at 3.56 Å.", "No other structure of this formula was found to lie lower."]}, "run_times": {"relaxation_and_ground_state": ["The learned potential PET-OMat, first guess at the structure, which DFT may not use (12 atoms): 13 s on 4 vCPUs (AMD EPYC).", "r²SCAN+rVV10 single point (12 atoms, 3×3×3 k-mesh, spin-polarised): 4.5 min on 4 vCPUs (Intel Xeon).", "r²SCAN+rVV10 single point, 21 runs (spin-polarised, light settings): from 17 s (12 atoms, 96 k-points) to 3.8 min (24 atoms, 48 k-points) on 16 vCPUs, summing to 19 min.", "r²SCAN+rVV10 relaxation, 6 runs (spin-polarised): from 2.7 min (12 atoms, 384 k-points, 2 steps) to 11 min (24 atoms, 192 k-points, 6 steps) on 16 vCPUs, summing to 42 min.", "r²SCAN+rVV10 single point with band energies, 2 runs (12 atoms, 384 k-points, spin-polarised): 72 s (bands at 37 k-points) and 4.1 min (bands at 239 k-points) on 16 vCPUs.", "r²SCAN+rVV10 single point with density of states (12 atoms, 60 k-points, 480-point k-mesh for the density of states, spin-polarised): 63 s on 16 vCPUs (Intel Xeon).", "r²SCAN+rVV10+SOC single point with density of states (12 atoms, 60 k-points, 480-point k-mesh for the density of states): 12 min on 16 vCPUs (Intel Xeon).", "Together these used 21 vCPU-hours."]}}